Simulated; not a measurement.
{"formula": "Sc2Zr4In3C3", "space_group": "C2/c", "property": "electric field gradients and quadrupole couplings", "method": {"name": "r²SCAN", "program": "dft", "known_error": "In our tests on 74 crystals, 83 quadrupole couplings of various elements lay typically 10% from the measured ones, and within 25% four times in five, though small ones can be far off."}, "notes": ["The gradients are for atoms at rest. Vzz is the tensor's principal value of largest size. A coupling is the size of eQVzz/h, for the isotope's tabulated quadrupole moment Q (Stone, IAEA, INDC(NDS)-0833, 2021). A site's number counts its element's sites in the structure's order.", "Spin–orbit coupling is left out, which can move the gradients at and beside In. In our tests it moved some heavy elements' by next to nothing, and Bi's in Bi₂Se₃ by over half."], "caution": "Some of these results are doubtful; see the notes after them.", "values": {"sites": {"Sc": {"Vzz_1e21_V_per_m2": 1.73, "asymmetry": 0.24, "isotope": "45Sc", "quadrupole_coupling_size_MHz": 9.22, "highest_NQR_line_MHz": 1.96}, "Zr1": {"Vzz_1e21_V_per_m2": 3.83, "asymmetry": 0.26, "isotope": "91Zr", "quadrupole_coupling_size_MHz": 16.3, "highest_NQR_line_MHz": 4.83}, "Zr2": {"Vzz_1e21_V_per_m2": 3.86, "asymmetry": 0.29, "isotope": "91Zr", "quadrupole_coupling_size_MHz": 16.4, "highest_NQR_line_MHz": 4.84}, "In1": {"Vzz_1e21_V_per_m2": -28.7, "asymmetry": 0.11, "Vzz_axis": "at 37° to its shortest bond (to Zr)", "isotope": "115In", "quadrupole_coupling_size_MHz": 536, "highest_NQR_line_MHz": 89.2}, "In2": {"Vzz_1e21_V_per_m2": -28.7, "asymmetry": 0.11, "Vzz_axis": "at 37° to its shortest bond (to Zr)", "isotope": "115In", "quadrupole_coupling_size_MHz": 536, "highest_NQR_line_MHz": 89.3}, "C1": {"Vzz_1e21_V_per_m2": 0.65, "asymmetry": 0.43}, "C2": {"Vzz_1e21_V_per_m2": 0.41, "asymmetry": 0.88}}}, "structure": {"cell": {"a": 10.058, "b": 5.814, "c": 15.492, "beta": 102.55}, "sites": [["Sc", "8f", 0.0536, 0.0816, 0.9173], ["Zr", "8f", 0.1104, 0.4127, 0.0815], ["Zr", "8f", 0.2246, 0.4186, 0.4185], ["In", "4e", 0, 0.5751, 0.25], ["In", "8f", 0.1709, 0.0871, 0.251], ["C", "4c", 0.25, 0.25, 0], ["C", "8f", 0.0854, 0.2559, 0.5]], "relaxed_in": "r²SCAN", "starting_structure": "a calculated one from the Open Quantum Materials Database"}, "ground_state": {"method": "r²SCAN", "program": "dft", "energy_above_hull_meV_per_atom": 48, "magnetic_order": "none"}, "notes_on_the_results": {"notes": ["By Löwdin's projections, In1's p orbital along the axis of Vzz holds 1.11 electrons, and the two across it 0.62 each on average; In2's p orbital along the axis of Vzz holds 1.11 electrons, and the two across it 0.63 each on average. These counts move charge from anions to cations, so they compare only between sites with like neighbours, and to about 0.03 electron. In our tests such counts followed large changes of a gradient, but not always those of about 10%.", "At Sc, Zr1, Zr2, C1 and C2, a coarser mesh of k-points may change the gradient by up to a quarter, or by 0.04 × 10²¹ V/m² where it is small.", "Where the asymmetry is near 1, Vzz's sign and axis say little."]}, "run_times": {"this_property": ["r²SCAN single point with electric field gradients, 2 runs (24 atoms): 18 s (200 k-points) and 73 s (484 k-points) on 16 vCPUs.", "r²SCAN single point (24 atoms, 200 k-points): 46 s on 16 vCPUs (Intel Xeon).", "Together these used 37 vCPU-minutes."]}}